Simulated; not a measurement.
{"formula": "Ti2Co2RhIrSi2", "space_group": "P-4m2", "property": "orbital make-up of the electronic states", "method": {"name": "r²SCAN, with Löwdin's projections of the states", "program": "our DFT code", "known_error": "In our tests on 61 crystals, our DFT code and VASP agreed within 0.05 eV on a centre and 1 point on a share nine times in ten, but another choice of orbitals often changes a share by 10 to 60% of itself, and typically moves a centre by 0.1 eV, or by 0.3 for an early metal's d and 0.7 for a metal's p."}, "notes": ["Our DFT code projects the states on free atoms' orbitals, made orthogonal by Löwdin's method, and our own script averages over energy, so counts and shares are approximate.", "A shell's centre is the mean energy of the middle 80% of its filled states, over all its element's atoms, and its marks are the means around their 10% and 90% points. Its count includes its share of the bonds, so a formally empty shell has one too.", "Energies are from the Fermi level, and states are counted down to −12 eV, or −17 for Ti 3d and Si 3p. A shell may have gaps between its marks, so its centre is a mean and needn't be a level. Weight in a distant band can pull a mark far out, and the centre too.", "Densities of states are of both spins, and are converged to about 5%, except beside narrow peaks and in dips. Those at the Fermi level are averaged over about 0.1 eV, so beside a steep edge they take in its tail.", "The rest of the states lies in shells that aren't named, such as most elements' outer s, or in no orbital, as between the atoms. Most metals' empty p shells aren't projected on, so their neighbours' counts and shares take in part of that weight.", "These states are calculated without spin–orbit coupling, which would split Ir 5d.", "The remaining notes are on the crystal's structure and ground state.", "r²SCAN puts the magnetic metals Cr, Fe and Co too low in energy beside many of their compounds, so one that has been made can seem unstable, most of all where that element is among its competing phases.", "The ground state's two gaps alone don't show whether spin–orbit coupling has inverted the bands.", "r²SCAN can give a metal moments that are too large, or that the real one lacks, and can choose the wrong order."], "structure": {"cell": {"a": 4.186, "c": 5.919}, "sites": [["Ti", "2g", 0, 0.5, 0.2482], ["Co", "1a", 0, 0, 0], ["Co", "1c", 0.5, 0.5, 0.5], ["Rh", "1b", 0.5, 0.5, 0], ["Ir", "1d", 0, 0, 0.5], ["Si", "2g", 0, 0.5, 0.7509]], "relaxed_in": "r²SCAN", "starting_structure": "a calculated one from the Open Quantum Materials Database"}, "values": {"filled_shells": {"Ti 3d": {"electrons_per_atom": 2.9, "centre_eV": -3.15, "lower_mark_eV": -6.4, "upper_mark_eV": -0.8}, "Co 3d": {"electrons_per_atom": 7.8, "centre_eV": -2.82, "lower_mark_eV": -4.9, "upper_mark_eV": -1.5}, "Rh 4d": {"electrons_per_atom": 8.3, "centre_eV": -4.09, "lower_mark_eV": -6.1, "upper_mark_eV": -2.2}, "Ir 5d": {"electrons_per_atom": 8.0, "centre_eV": -4.32, "lower_mark_eV": -6.4, "upper_mark_eV": -2.1}, "Si 3p": {"electrons_per_atom": 3.2, "centre_eV": -4.98, "lower_mark_eV": -7.2, "upper_mark_eV": -1.6}}, "states_at_the_fermi_level_per_eV_per_atom": 0.032, "mean_states_per_eV_per_atom_in_ranges_from_the_fermi_level": {"−1.5 to 0 eV": 0.37, "−0.3 to 0 eV": 0.12, "0 to 0.3 eV": 0.067, "0 to 1.5 eV": 0.94}, "shares_at_the_fermi_level_percent": {"Ti 3d": 47, "Rh 4d": 14, "Co 3d": 12, "Si 3p": 9, "Ir 5d": 8, "the rest": 9}, "states_at_the_fermi_level_per_eV_per_atom_of_its_element": {"Ti 3d": 0.061, "Co 3d": 0.016, "Rh 4d": 0.037, "Ir 5d": 0.021, "Si 3p": 0.012}}, "ground_state": {"method": "r²SCAN", "program": "our DFT code", "energy_above_hull_meV_per_atom": 44, "magnetic_order": "ferromagnetic"}, "notes_on_the_results": {"notes": ["Within 1.5 eV of the Fermi level the density of states, per eV and atom and averaged over about 0.1 eV, is highest (1.80) at +1.40 eV. Within 1.5 eV of the Fermi level it is lowest (0.028) at +0.05 eV."]}, "run_times": {"this_property": ["Our DFT code, r²SCAN single point with density of states (8 atoms, 486 k-points, 2,816-point k-mesh for the density of states, spin-polarised): 1.8 min on 16 vCPUs (Intel Xeon)."]}}